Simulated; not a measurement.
{"formula": "La3Si6N11", "space_group": "P4bm", "property": "electronic permittivity and Born charges", "method": {"name": "HSE06 perturbation theory, with the ions held, on the structure from r²SCAN", "program": "dft", "known_error": "In our tests of HSE06 on 19 crystals without moments, the electronic permittivity was typically 2% from the measured one, and at worst 35% too low."}, "notes": ["Those differ slightly, which adds to the error of any difference between the runs, and can by itself fail a check.", "The indices and the reflectance, at normal incidence, hold well below the gap and above the vibrations, and the polarisability is by Clausius and Mossotti's relation. A single permittivity is a mean over directions, and the single index and the reflectance follow from the mean electronic permittivity. The principal indices are listed lowest first, and the birefringence is their spread.", "Tensors have x along a and y in the plane of a and b, and a Born tensor is that of the atom at its site's listed position, with a row for each direction of the field. An element's sites are numbered in the structure's order.", "The structure's stability wasn't tested in HSE06.", "The remaining notes are on the crystal's structure and ground state.", "The gap in r²SCAN is typically 20 to 30% too narrow, by our tests."], "caution": "Some of these results are doubtful; see the notes after them.", "values": {"electronic_permittivity": 4.86, "refractive_index": 2.2, "principal_refractive_indices": [2.159, 2.226, 2.226], "birefringence": 0.066, "reflectance_below_the_gap": 0.141, "electronic_polarisability_Å3_per_formula_unit": 33.9, "electronic_permittivity_tensor": [[4.95, 0, 0], [0, 4.95, 0], [0, 0, 4.66]], "born_charges_e": [{"site": "La1", "mean": 3.83, "tensor": [[3.97, -0.01, 0], [0.01, 3.97, 0], [0, 0, 3.55]]}, {"site": "La2", "mean": 3.97, "tensor": [[4.28, -0.15, -0.18], [-0.15, 4.28, -0.18], [-0.19, -0.19, 3.35]]}, {"site": "Si1", "mean": 3.3, "tensor": [[3.54, 0.44, 0.1], [0.44, 3.54, 0.1], [0, 0, 2.81]]}, {"site": "Si2", "mean": 3.23, "tensor": [[3.26, 0.44, 0.09], [0.23, 2.85, -0.34], [0.08, -0.29, 3.56]]}, {"site": "N1", "mean": -3.06, "tensor": [[-3.94, -0.64, 0], [-0.64, -3.94, 0], [0, 0, -1.31]]}, {"site": "N2", "mean": -2.65, "tensor": [[-2.45, 0.52, -0.26], [0.52, -2.45, -0.26], [-0.16, -0.16, -3.04]]}, {"site": "N3", "mean": -2.86, "tensor": [[-2.64, -0.27, 0.08], [-0.22, -2.87, 0.34], [0.04, 0.33, -3.06]]}, {"site": "N4", "mean": -2.87, "tensor": [[-3.45, -0.16, -0.14], [-0.07, -2.54, 0.18], [-0.18, 0.08, -2.63]]}]}, "structure": {"cell": {"a": 10.197, "c": 4.85}, "sites": [["La", "2a", 0, 0, 0], ["La", "4c", 0.181, 0.681, 0.0132], ["Si", "4c", 0.3833, 0.8833, 0.0442], ["Si", "8d", 0.0783, 0.2094, 0.5344], ["N", "2b", 0.5, 0, 0.0696], ["N", "4c", 0.3463, 0.8463, 0.6981], ["N", "8d", 0.0744, 0.233, 0.1817], ["N", "8d", 0.0799, 0.822, 0.6406]], "relaxed_in": "r²SCAN", "starting_structure": "a measured one from the Crystallography Open Database"}, "ground_state": {"method": "r²SCAN", "program": "dft", "energy_above_hull_meV_per_atom": 0, "magnetic_order": "none"}, "notes_on_the_results": {"notes": ["The field's k-mesh was a little too coarse. So HSE06's response is corrected by two thirds of the change that r²SCAN shows from that mesh to a converged one, since HSE06's electronic permittivity changed by about that share in our tests. Uncorrected, the mean electronic permittivity is 4.74."]}, "run_times": {"this_property": ["HSE06 single point (40 atoms, 4 k-points): 19 s on 16 vCPUs (AMD EPYC).", "HSE06 DFPT permittivity and Born charges with their ground state (40 atoms, 4 k-points): 5.6 min on 16 vCPUs (AMD EPYC).", "r²SCAN DFPT permittivity and Born charges with their ground state (40 atoms, 4 k-points): 56 s on 16 vCPUs (AMD EPYC).", "r²SCAN DFPT permittivity and Born charges with their ground state (40 atoms, 24 k-points, further k-points of its own for the field's response): 41 s on 16 vCPUs (AMD EPYC).", "Together these used 2.0 vCPU-hours."]}}